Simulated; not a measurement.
{"series": "Wet etching by water, with 3 further water molecules: Si–H, with SiH₃ or OSiH₃ on the centre", "what_changes": "the number of OSiH₃ groups on the centre", "about": "These values are gathered from the members' own records, and the series may have further members that aren't given here. A pair of members is compared in the methods that have both. The methods disagree on it if two put it in opposite orders, each by more than any stated margin, and it's otherwise too close to tell if one is within that margin. Signs are counted likewise. A percentage is null where the mean size is within the margin. Agreement between methods doesn't show that they're right.", "quantities": [{"quantity": "the free-energy barrier at 25 °C, in kJ/mol, as the largest rise from the separate reactants, their complex or an intermediate", "methods_and_checks": ["Each cluster is a free molecule, whose name gives the bond that breaks after a dash, or as atoms 1 and 2 of its SMILES, and one step's rate isn't a film's etch rate. The functionals' values are def2-TZVPD single points by PySCF 2.15.1, in SMD water unless another continuum is named, on B3LYP-D4's structures, which a learned potential proposed, and with B3LYP-D4's vibrations. Any CCSD(T) is Psi4 1.11's DLPNO, with MP2's correction to the basis limit and ωB97M-V's solvation. The separate reactants are the cluster alone, and the etchant with its waters, each at 1 mol/L but for water, which is pure. Every method's barrier is along the path whose top is the lowest found by ωB97M-V, though it may start from a minimum beside that path, and every method's highest free energy is on that same path, which needn't be the lowest by the other methods. These calculations missed their check against measurements. ωB97M-V's barriers are 13 kJ/mol (17%) off on average for molecules in water, and order 49 of 53 clearly different pairs rightly, but its differences are about as far off as the measured ones are large. Against films' etch rates it's 27 kJ/mol (30%) off for Si, Ge and their compounds, and 44 (54%) too low for metals' oxides. It orders only 24 of 35 clear pairs of films rightly, and wrongly makes nitride faster than silica in dilute HF, and Ge slower than Si in H₂O₂."], "members": [{"member": "Si(SiH₃)₃–H", "note": "Associative.", "ωB97M-V": 145.2, "PBE0-D3(BJ)": 131.3, "r²SCAN-D4": 123.5, "LC-ωPBE-D3(BJ)": 146.7, "CCSD(T)": 160.9, "ωB97M-V in C-PCM": 155.5}, {"member": "Si(OSiH₃)(SiH₃)₂–H", "note": "Associative.", "ωB97M-V": 93.9, "PBE0-D3(BJ)": 88.5, "r²SCAN-D4": 82.4, "LC-ωPBE-D3(BJ)": 93.9, "CCSD(T)": 110.9, "ωB97M-V in C-PCM": 102.6}, {"member": "Si(OSiH₃)₂(SiH₃)–H", "note": "Associative.", "ωB97M-V": 95.6, "PBE0-D3(BJ)": 86.7, "r²SCAN-D4": 73.0, "LC-ωPBE-D3(BJ)": 95.3, "ωB97M-V in C-PCM": 105.2}, {"member": "Si(OSiH₃)₃–H", "note": "Associative.", "ωB97M-V": 112.4, "PBE0-D3(BJ)": 102.8, "r²SCAN-D4": 87.3, "LC-ωPBE-D3(BJ)": 112.8, "CCSD(T)": 124.2, "ωB97M-V in C-PCM": 117.7}], "agreement": {"margin": 4.0, "all methods": {"on_each_member's_sign": {"agree": 4, "disagree": 0}, "on_each_pair's_order": {"agree": 5, "disagree": 0, "too_close_to_tell": 1}}, "PBE0-D3(BJ) against ωB97M-V": {"on_each_member's_sign": {"agree": 4, "disagree": 0}, "on_each_pair's_order": {"agree": 5, "disagree": 0, "too_close_to_tell": 1}, "mean_difference": -9.45, "mean_absolute_difference_as_percent_of_the_mean_size": 8.5, "mean_absolute_difference_in_changes_between_members_as_percent_of_their_mean_size": 15.3}, "r²SCAN-D4 against ωB97M-V": {"on_each_member's_sign": {"agree": 4, "disagree": 0}, "on_each_pair's_order": {"agree": 5, "disagree": 0, "too_close_to_tell": 1}, "mean_difference": -20.2, "mean_absolute_difference_as_percent_of_the_mean_size": 18.1, "mean_absolute_difference_in_changes_between_members_as_percent_of_their_mean_size": 24.4}, "LC-ωPBE-D3(BJ) against ωB97M-V": {"on_each_member's_sign": {"agree": 4, "disagree": 0}, "on_each_pair's_order": {"agree": 5, "disagree": 0, "too_close_to_tell": 1}, "mean_difference": 0.4, "mean_absolute_difference_as_percent_of_the_mean_size": 0.5, "mean_absolute_difference_in_changes_between_members_as_percent_of_their_mean_size": 3.4}, "ωB97M-V in C-PCM against ωB97M-V": {"on_each_member's_sign": {"agree": 4, "disagree": 0}, "on_each_pair's_order": {"agree": 5, "disagree": 0, "too_close_to_tell": 1}, "mean_difference": 8.48, "mean_absolute_difference_as_percent_of_the_mean_size": 7.6, "mean_absolute_difference_in_changes_between_members_as_percent_of_their_mean_size": 9.3}, "CCSD(T) against ωB97M-V": {"on_each_member's_sign": {"agree": 3, "disagree": 0}, "on_each_pair's_order": {"agree": 3, "disagree": 0}, "mean_difference": 14.8, "mean_absolute_difference_as_percent_of_the_mean_size": 12.7, "mean_absolute_difference_in_changes_between_members_as_percent_of_their_mean_size": 10.1}}}, {"quantity": "the path's highest free energy above the separate reactants at 25 °C, in kJ/mol", "methods_and_checks": ["Each cluster is a free molecule, whose name gives the bond that breaks after a dash, or as atoms 1 and 2 of its SMILES, and one step's rate isn't a film's etch rate. The functionals' values are def2-TZVPD single points by PySCF 2.15.1, in SMD water unless another continuum is named, on B3LYP-D4's structures, which a learned potential proposed, and with B3LYP-D4's vibrations. Any CCSD(T) is Psi4 1.11's DLPNO, with MP2's correction to the basis limit and ωB97M-V's solvation. The separate reactants are the cluster alone, and the etchant with its waters, each at 1 mol/L but for water, which is pure. Every method's barrier is along the path whose top is the lowest found by ωB97M-V, though it may start from a minimum beside that path, and every method's highest free energy is on that same path, which needn't be the lowest by the other methods. These calculations missed their check against measurements. ωB97M-V's barriers are 13 kJ/mol (17%) off on average for molecules in water, and order 49 of 53 clearly different pairs rightly, but its differences are about as far off as the measured ones are large. Against films' etch rates it's 27 kJ/mol (30%) off for Si, Ge and their compounds, and 44 (54%) too low for metals' oxides. It orders only 24 of 35 clear pairs of films rightly, and wrongly makes nitride faster than silica in dilute HF, and Ge slower than Si in H₂O₂."], "members": [{"member": "Si(SiH₃)₃–H", "ωB97M-V": 145.2, "PBE0-D3(BJ)": 131.3, "r²SCAN-D4": 123.5, "LC-ωPBE-D3(BJ)": 146.7, "CCSD(T)": 160.9, "ωB97M-V in C-PCM": 155.5}, {"member": "Si(OSiH₃)(SiH₃)₂–H", "ωB97M-V": 93.9, "PBE0-D3(BJ)": 88.5, "r²SCAN-D4": 82.4, "LC-ωPBE-D3(BJ)": 93.9, "CCSD(T)": 110.9, "ωB97M-V in C-PCM": 102.6}, {"member": "Si(OSiH₃)₂(SiH₃)–H", "ωB97M-V": 95.6, "PBE0-D3(BJ)": 86.7, "r²SCAN-D4": 73.0, "LC-ωPBE-D3(BJ)": 95.3, "ωB97M-V in C-PCM": 105.2}, {"member": "Si(OSiH₃)₃–H", "ωB97M-V": 112.4, "PBE0-D3(BJ)": 102.8, "r²SCAN-D4": 87.3, "LC-ωPBE-D3(BJ)": 112.8, "CCSD(T)": 124.2, "ωB97M-V in C-PCM": 117.7}], "agreement": {"margin": 4.0, "all methods": {"on_each_member's_sign": {"agree": 4, "disagree": 0}, "on_each_pair's_order": {"agree": 5, "disagree": 0, "too_close_to_tell": 1}}, "PBE0-D3(BJ) against ωB97M-V": {"on_each_member's_sign": {"agree": 4, "disagree": 0}, "on_each_pair's_order": {"agree": 5, "disagree": 0, "too_close_to_tell": 1}, "mean_difference": -9.45, "mean_absolute_difference_as_percent_of_the_mean_size": 8.5, "mean_absolute_difference_in_changes_between_members_as_percent_of_their_mean_size": 15.3}, "r²SCAN-D4 against ωB97M-V": {"on_each_member's_sign": {"agree": 4, "disagree": 0}, "on_each_pair's_order": {"agree": 5, "disagree": 0, "too_close_to_tell": 1}, "mean_difference": -20.2, "mean_absolute_difference_as_percent_of_the_mean_size": 18.1, "mean_absolute_difference_in_changes_between_members_as_percent_of_their_mean_size": 24.4}, "LC-ωPBE-D3(BJ) against ωB97M-V": {"on_each_member's_sign": {"agree": 4, "disagree": 0}, "on_each_pair's_order": {"agree": 5, "disagree": 0, "too_close_to_tell": 1}, "mean_difference": 0.4, "mean_absolute_difference_as_percent_of_the_mean_size": 0.5, "mean_absolute_difference_in_changes_between_members_as_percent_of_their_mean_size": 3.4}, "ωB97M-V in C-PCM against ωB97M-V": {"on_each_member's_sign": {"agree": 4, "disagree": 0}, "on_each_pair's_order": {"agree": 5, "disagree": 0, "too_close_to_tell": 1}, "mean_difference": 8.48, "mean_absolute_difference_as_percent_of_the_mean_size": 7.6, "mean_absolute_difference_in_changes_between_members_as_percent_of_their_mean_size": 9.3}, "CCSD(T) against ωB97M-V": {"on_each_member's_sign": {"agree": 3, "disagree": 0}, "on_each_pair's_order": {"agree": 3, "disagree": 0}, "mean_difference": 14.8, "mean_absolute_difference_as_percent_of_the_mean_size": 12.7, "mean_absolute_difference_in_changes_between_members_as_percent_of_their_mean_size": 10.1}}}, {"quantity": "the free energy of the whole reaction with the neutral reagent, between separate molecules with no explicit water at 25 °C, in kJ/mol", "methods_and_checks": ["Each cluster is a free molecule, whose name gives the bond that breaks after a dash, or as atoms 1 and 2 of its SMILES, and one step's rate isn't a film's etch rate. The functionals' values are def2-TZVPD single points by PySCF 2.15.1, in SMD water unless another continuum is named, on B3LYP-D4's structures, which a learned potential proposed, and with B3LYP-D4's vibrations. Any CCSD(T) is Psi4 1.11's DLPNO, with MP2's correction to the basis limit and ωB97M-V's solvation. The separate reactants are the cluster alone, and the etchant with its waters, each at 1 mol/L but for water, which is pure.", "Against eight measured equilibria, ωB97M-V's net reactions are 28 kJ/mol (109%) too favourable for the four in which HF replaces a borate's OH, and 6 (47%) off on average for the rest."], "members": [{"member": "Si(SiH₃)₃–H", "ωB97M-V": -34.3, "PBE0-D3(BJ)": -27.4, "r²SCAN-D4": -38.5, "LC-ωPBE-D3(BJ)": -30.3, "CCSD(T)": -31.4, "ωB97M-V in C-PCM": -41.6}, {"member": "Si(OSiH₃)(SiH₃)₂–H", "ωB97M-V": -73.6, "PBE0-D3(BJ)": -65.1, "r²SCAN-D4": -77.5, "LC-ωPBE-D3(BJ)": -69.0, "CCSD(T)": -71.5, "ωB97M-V in C-PCM": -81.1}, {"member": "Si(OSiH₃)₂(SiH₃)–H", "ωB97M-V": -91.7, "PBE0-D3(BJ)": -83.7, "r²SCAN-D4": -97.6, "LC-ωPBE-D3(BJ)": -86.9, "CCSD(T)": -90.1, "ωB97M-V in C-PCM": -98.9}, {"member": "Si(OSiH₃)₃–H", "ωB97M-V": -85.3, "PBE0-D3(BJ)": -78.4, "r²SCAN-D4": -92.1, "LC-ωPBE-D3(BJ)": -81.6, "CCSD(T)": -84.3, "ωB97M-V in C-PCM": -93.2}], "agreement": {"margin": 4.0, "all methods": {"on_each_member's_sign": {"agree": 4, "disagree": 0}, "on_each_pair's_order": {"agree": 6, "disagree": 0}}, "PBE0-D3(BJ) against ωB97M-V": {"on_each_member's_sign": {"agree": 4, "disagree": 0}, "on_each_pair's_order": {"agree": 6, "disagree": 0}, "mean_difference": 7.57, "mean_absolute_difference_as_percent_of_the_mean_size": 10.6, "mean_absolute_difference_in_changes_between_members_as_percent_of_their_mean_size": 3.2}, "r²SCAN-D4 against ωB97M-V": {"on_each_member's_sign": {"agree": 4, "disagree": 0}, "on_each_pair's_order": {"agree": 6, "disagree": 0}, "mean_difference": -5.2, "mean_absolute_difference_as_percent_of_the_mean_size": 7.3, "mean_absolute_difference_in_changes_between_members_as_percent_of_their_mean_size": 5.7}, "LC-ωPBE-D3(BJ) against ωB97M-V": {"on_each_member's_sign": {"agree": 4, "disagree": 0}, "on_each_pair's_order": {"agree": 6, "disagree": 0}, "mean_difference": 4.27, "mean_absolute_difference_as_percent_of_the_mean_size": 6.0, "mean_absolute_difference_in_changes_between_members_as_percent_of_their_mean_size": 2.1}, "CCSD(T) against ωB97M-V": {"on_each_member's_sign": {"agree": 4, "disagree": 0}, "on_each_pair's_order": {"agree": 6, "disagree": 0}, "mean_difference": 1.9, "mean_absolute_difference_as_percent_of_the_mean_size": 2.7, "mean_absolute_difference_in_changes_between_members_as_percent_of_their_mean_size": 3.4}, "ωB97M-V in C-PCM against ωB97M-V": {"on_each_member's_sign": {"agree": 4, "disagree": 0}, "on_each_pair's_order": {"agree": 6, "disagree": 0}, "mean_difference": -7.48, "mean_absolute_difference_as_percent_of_the_mean_size": 10.5, "mean_absolute_difference_in_changes_between_members_as_percent_of_their_mean_size": 1.3}}}]}